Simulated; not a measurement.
{"film": "amorphous In–Ga–Zn oxide (In:Ga:Zn = 1:4:1)", "defect": "one added H", "method": "Plane-wave PAW DFT in VASP 6.6.1, with the potentials In_d, Ga_d_GW, Zn, O and H, at 450 eV, in a periodic amorphous cell of about 72 metal atoms, made self-consistent at the one k-point (¼, ¼, ¼). Each run begins with a rough one in PBEsol, which in a charged cell gives a BRMIX warning, as it starts from neutral atoms. Every run is a single point at a structure that r²SCAN relaxed in our DFT code, in a cell that a learned potential had quenched. A defect's structure is a minimum from a search about one site. It needn't be the lowest there, nor its charge the stable one. The cell has one defect for about 100 O, and a uniform background cancels any charge. Its O are matched to the perfect film's by the least movement, which also names any vacant site, and a distance from the defect is from the nearest of that site and its H. The O K edge is the absorption of X-rays by one O's 1s electron, in the dipole approximation, as the mean of three polarisations. The cell is made self-consistent, without spin, with a whole 1s electron or half of one taken from that O and from the cell, in the meta-GGA r²SCAN or LAK. With that density held, the empty levels are found at four special k-points. A line's energy is its level, plus the cost in total energy of the whole hole in the same functional, plus one constant for each method, which puts crystalline ZnO's highest peak at 537.6 eV, the median of seven published spectra, which span 1.1 eV. Lines are Gaussians, 1 eV wide at half height, and there are no vibrations or excitations of a second electron. Everything is for 528 to 548 eV. The edge is where the cross-section first reaches 0.25 Mb, the mean energy is weighted by it, and a peak is a maximum that stands out by 3% of the highest. An initial-state shift is the depth of r²SCAN's 1s level with no hole, less the mean in the perfect cell. For that, the levels of the half of the atoms that lie furthest from the defect are aligned with the perfect cell's. The O is the hydroxyl's, or at a vacancy the one within 4 Å whose level the vacancy changes most, up or down. It's compared with the O at the same site of the perfect film. A film's spectrum would be the mean over all its O. The initial-state shifts aren't corrected for the charged defect's periodic images or background. In, Ga and Zn count as bonded to O within 2.65, 2.35 and 2.5 Å, and to H within 2.45, 2.2 and 2.25, and H to O within 1.3.", "film's_making": "The film is modelled by 8 cubic, periodic and stoichiometric cells of 174 atoms, with no surface and no hydrogen of their own. A learned potential cooled each from a melt, at 10 K/ps from 1,900 to 700 K, at no pressure. r²SCAN relaxed the cells to zero pressure, though a cube keeps a shear stress of about 1 GPa, and aged them: it put a vacancy (neutral, and +2) or a proton at each O, or a hydride beside each metal atom, relaxed, undid that and relaxed again, and kept any form that was over 0.04 eV lower with no O–O or metal–metal bond. A wider search can still find lower ones. A sputtered or ALD film isn't made so, and its structure may differ.", "known_errors": "At three sites in r²SCAN with a whole hole, a 3×3×3 mesh in place of the four k-points changed the cross-section by 1% on average, and moved the edge and peaks by at most 0.1 eV, though a faint peak can come or go. No larger cell was tried, and no second code has repeated a spectrum.", "lab_check": "Six measured peaks of crystalline β-Ga₂O₃, In₂O₃ and Mg(OH)₂ were compared with our nearest ones. On the scale that we had fixed beforehand, from the highest peaks of ZnO and MgO, r²SCAN's with a whole hole were 1.0 eV off on average, or 30% of the peaks' spacing, which misses our bar of 15%. That matched different peaks of MgO, so after seeing the spectra we set the scale here on ZnO alone. On it the miss is 0.5 eV (15%) with a whole hole in either functional, which is no fresh test. Half a hole does as well on the oxides, but gives no separate first peak in the hydroxide. The heights weren't checked, and we found no measured spectrum of a film like these or of a defect.", "series": "O K edges: added H atoms in amorphous In–Ga–Zn oxide (In:Ga:Zn = 1:4:1)", "cell": {"name": "cell 8, site 169", "atoms_with_no_defect": "In12 Ga48 Zn12 O102", "side_Å": 12.8, "film's_density_g/cm³": 5.53}, "charge": "+1", "hydrogen_is": "a hydroxyl", "atoms_within_4_Å_of_the_defect_or_described_below,_by_their_numbers_in_this_cell,_xyz_in_Å": "H 174: 0.00 0.00 0.00; O 125: 0.34 -0.46 0.79; O 130: -0.25 0.02 -1.97; Zn 62: 0.62 0.86 2.14; Ga 57: 1.37 -0.93 -2.02; In 9: -1.11 -1.94 1.45; Ga 23: -1.39 -1.58 -1.99; O 97: -2.64 -0.44 1.12; O 135: 0.36 -2.41 -1.70; O 146: 2.90 -0.46 -1.16; O 165: 1.50 2.43 1.44; O 127: -2.60 1.79 -0.55; O 112: -0.34 2.90 -1.33; Ga 21: -0.60 1.72 -2.71; O 169: -1.27 1.65 2.55; O 118: -2.10 -2.55 -0.42; Ga 58: -2.74 1.47 1.39; Ga 51: 1.00 3.44 -0.07; O 110: 0.40 -3.39 1.13; O 94: -3.08 -0.68 -1.89; O 85: -0.89 -1.28 3.44; Ga 40: 3.61 -1.02 0.49; Ga 29: -3.64 -1.26 -0.20; O 72: 2.65 2.79 -0.85; O 167: 3.65 0.68 1.34; Ga 14: 0.69 -3.86 -0.64", "O": "atom 125", "is": "a hydroxyl's O", "neighbours_(and_how_many_O_each_metal_has)": "Zn at 1.91 Å (4 O), In at 2.18 Å (6 O); H at 0.973 Å", "from_the_defect_Å": 0.97, "in_the_perfect_film": "Ga at 1.83 Å (4 O), Zn at 1.88 Å (4 O), In at 2.15 Å (6 O)", "moved_from_there_Å": 0.16, "initial-state_shift_in_r²SCAN_eV": 0.11, "of_which_the_change_from_the_perfect_film_eV": 0.64, "absorption_in_the_perfect_film": {"cross-section_in_Mb_at_every_0.5_eV_from_528_eV": {"r²SCAN, whole hole": "0.00 0.00 0.00 0.00 0.00 0.00 0.01 0.04 0.12 0.27 0.53 0.83 1.04 1.05 0.84 0.81 0.95 0.90 0.85 0.91 0.99 0.89 0.72 0.59 0.54 0.50 0.43 0.37 0.31 0.28 0.28 0.30 0.30 0.28 0.29 0.34 0.39 0.40 0.36 0.35 0.35", "r²SCAN, half a hole": "0.00 0.00 0.00 0.00 0.00 0.01 0.03 0.07 0.14 0.25 0.43 0.64 0.90 0.93 0.82 0.87 0.92 0.91 0.95 1.16 1.28 1.15 0.98 0.88 0.85 0.76 0.62 0.47 0.38 0.36 0.37 0.37 0.35 0.33 0.37 0.43 0.46 0.42 0.40 0.39 0.37", "LAK, whole hole": "0.00 0.00 0.00 0.00 0.00 0.00 0.02 0.05 0.14 0.28 0.54 0.85 1.06 1.05 0.83 0.83 0.94 0.86 0.80 0.87 0.92 0.82 0.68 0.58 0.52 0.49 0.42 0.36 0.31 0.27 0.28 0.29 0.29 0.28 0.29 0.33 0.37 0.38 0.36 0.35 0.34"}, "peaks_in_eV_(and_Mb)": {"r²SCAN, whole hole": "534.3 (1.08), 536.1 (0.96), 538.0 (0.99), 546.3 (0.40)", "r²SCAN, half a hole": "534.3 (0.96), 537.9 (1.28), 545.9 (0.46)", "LAK, whole hole": "534.2 (1.10), 536.0 (0.94), 537.9 (0.92), 546.3 (0.38)"}, "edge_eV": {"r²SCAN, whole hole": 532.46, "r²SCAN, half a hole": 532.49, "LAK, whole hole": 532.41}, "mean_energy_eV": {"r²SCAN, whole hole": 538.53, "r²SCAN, half a hole": 538.93, "LAK, whole hole": 538.48}}, "absorption_with_the_defect": {"cross-section_in_Mb_at_every_0.5_eV_from_528_eV": {"r²SCAN, whole hole": "0.00 0.00 0.00 0.00 0.00 0.00 0.00 0.00 0.01 0.04 0.10 0.21 0.40 0.74 1.08 1.25 1.25 1.19 1.06 0.94 0.94 1.01 1.08 1.01 0.83 0.67 0.52 0.40 0.34 0.34 0.31 0.28 0.30 0.33 0.35 0.36 0.37 0.36 0.37 0.39 0.41", "r²SCAN, half a hole": "0.00 0.00 0.00 0.00 0.00 0.00 0.00 0.01 0.02 0.04 0.08 0.15 0.27 0.43 0.70 0.90 0.85 0.85 0.89 0.92 1.02 1.20 1.33 1.29 1.28 1.20 0.92 0.67 0.56 0.49 0.41 0.39 0.40 0.42 0.45 0.48 0.47 0.44 0.44 0.45 0.44", "LAK, whole hole": "0.00 0.00 0.00 0.00 0.00 0.00 0.00 0.00 0.01 0.04 0.11 0.23 0.40 0.73 1.09 1.31 1.33 1.18 1.01 0.89 0.89 0.94 0.99 0.96 0.81 0.67 0.55 0.41 0.34 0.33 0.32 0.30 0.30 0.32 0.35 0.36 0.36 0.35 0.36 0.38 0.40"}, "peaks_in_eV_(and_Mb)": {"r²SCAN, whole hole": "535.7 (1.26), 539.0 (1.09)", "r²SCAN, half a hole": "535.6 (0.90), 539.0 (1.33), 545.6 (0.48)", "LAK, whole hole": "535.7 (1.35), 539.1 (1.00)"}, "edge_eV": {"r²SCAN, whole hole": 533.64, "r²SCAN, half a hole": 533.94, "LAK, whole hole": 533.58}, "mean_energy_eV": {"r²SCAN, whole hole": 539.14, "r²SCAN, half a hole": 539.96, "LAK, whole hole": 539.1}}, "change_from_the_perfect_film_eV": {"edge": {"r²SCAN, whole hole": 1.18, "r²SCAN, half a hole": 1.45, "LAK, whole hole": 1.17}, "mean energy": {"r²SCAN, whole hole": 0.61, "r²SCAN, half a hole": 1.03, "LAK, whole hole": 0.62}}, "run_times": ["r²SCAN ground state, with core levels and field gradients, in VASP, 2 runs (174 to 175 atoms): 561 to 799 s each on 16 vCPUs (AMD EPYC, Intel Xeon).", "r²SCAN single point with a core hole, and its absorption at that density, in VASP, 2 runs (174 to 175 atoms): 2,337 to 2,462 s each on 16 vCPUs (AMD EPYC, Intel Xeon).", "r²SCAN single point with half a core hole, and its absorption at that density, in VASP, 2 runs (174 to 175 atoms): 2,361 to 2,392 s each on 16 vCPUs (AMD EPYC, Intel Xeon).", "LAK single point with a core hole, and its absorption at that density, in VASP, 2 runs (174 to 175 atoms): 2,429 to 3,765 s each on 16 vCPUs (AMD EPYC, Intel Xeon).", "LAK ground state, with core levels and field gradients, in VASP, 2 runs (174 to 175 atoms): 849 to 1,022 s each on 16 vCPUs (AMD EPYC)."]}